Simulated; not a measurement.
{"formula": "WB4", "space_group": "P6_3/mmc", "property": "relaxed structure and ground state", "method": {"name": "PBE", "program": "dft", "in_general": "The crystal is relaxed with density functional theory in a plane-wave PAW code, using PBE, a GGA functional, with spin. DFT starts from a learned potential's guess (PET-MAD or PET-OMat) where that lies near the starting structure, and from the starting structure too where the guess goes far. A few collinear magnetic orders are tried wherever a moment survives, and the relaxation keeps the starting symmetry unless such an order lowers it. All this is at 0 K, for perfectly ordered crystals, without zero-point energy, spin–orbit coupling, a Hubbard U or long-range dispersion forces.", "caveats": ["Two compounds called WB₄ have this group. This is the stoichiometric one, made under high pressure, and a model of the usual one, which is about WB₄.₂, is calculated apart."]}, "values": {"volume_Å3_per_atom": 8.32, "density_g_per_cm3": 9.06, "formation_energy_eV_per_atom": -0.24, "band_gap_eV": 0.0, "magnetic_order": "none"}, "structure": {"cell": {"a": 2.956, "c": 11}, "sites": [["W", "2c", "1/3", "2/3", 0.25], ["B", "4f", "1/3", "2/3", 0.0458], ["B", "4f", "1/3", "2/3", 0.611]], "relaxed_in": "PBE", "starting_structure": "a calculated one from the Open Quantum Materials Database", "before_relaxation": {"space_group": "P6_3/mmc", "cell": {"a": 2.951, "c": 10.999}, "sites": [["W", "2c", "1/3", "2/3", 0.25], ["B", "4f", "1/3", "2/3", 0.0454], ["B", "4f", "1/3", "2/3", 0.6109]]}}, "notes_on_the_results": {"notes": ["Relaxed WB₄: space group P6_3/mmc, 10 atoms in the primitive cell, 8.32 Å³ per atom, 9.06 g/cm³", "Neighbours: W has 8 B (2 at 2.25 and 6 at 2.29 Å) and 6 W at 2.96 Å. B1 has 7 B (1 at 1.72, 3 at 1.85 and 3 at 1.98 Å) and 1 W at 2.25 Å. B2 has 4 B (1 at 1.72 and 3 at 1.85 Å) and 3 W at 2.29 Å.", "Formation energy: −0.240 eV per atom, from bcc W (space group Im-3m) and α-rhombohedral B (space group R-3m).", "Magnetism: no moments survive from a start with parallel spins.", "Band gap (PBE): none, so it is a metal. Its electrons could fill whole bands, but these overlap the next by at least 0.85 eV. The density of states at the Fermi level, averaged over about 0.1 eV, is 0.10 per eV per atom."]}, "run_times": {"this_calculation": ["The learned potential PET-MAD, first guess at the structure, which DFT may not use (10 atoms): 15 s on 4 vCPUs (AMD EPYC).", "PBE single point, 4 runs (10 atoms): from 5 s (192 k-points, spin-polarised) to 7 s (576 k-points, spin-polarised, light settings) on 4 vCPUs, summing to 23 s.", "PBE relaxation (10 atoms, 676 k-points, 6 steps): 7 s on 4 vCPUs (AMD EPYC).", "PBE single point with band energies (10 atoms, 676 k-points, bands at 216 k-points): 8 s on 4 vCPUs (AMD EPYC).", "Together these used 3.5 vCPU-minutes."]}}